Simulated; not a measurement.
{"formula": "Cs2CeCd3F12", "space_group": "R-3m", "property": "spin–orbit splittings at the band edges", "method": {"name": "r²SCAN with spin–orbit coupling", "program": "dft", "known_error": "In our tests on 11 semiconductors with no atom heavier than tellurium, r²SCAN's split-off energies were typically 5% under the measured ones (in Carrier and Wei, arXiv:cond-mat/0403409), while its gaps are usually too narrow, and its spin splittings have had only one test against measurement (Sakano et al., arXiv:1205.3005)."}, "notes": ["The bands, and so the gap, were made self-consistent with spin–orbit coupling, with no atom moved.", "The crystal has an inversion, which with time reversal keeps every level twofold, so no band's spins are split.", "The remaining notes are on the crystal's structure and ground state.", "The gap of a halide in r²SCAN is typically 25 to 35% too narrow, by our tests."], "structure": {"cell": {"a": 7.966, "c": 20.972}, "sites": [["Cs", "6c", 0, 0, 0.4088], ["Ce", "3a", 0, 0, 0], ["Cd", "9d", 0.5, 0, 0.5], ["F", "18h", 0.1291, 0.8709, 0.9416], ["F", "18h", 0.1386, 0.8614, 0.1874]], "relaxed_in": "r²SCAN", "starting_structure": "a calculated one from the Alexandria database"}, "values": {"r²SCAN_gap_without_the_coupling_eV": 1.17, "r²SCAN_gap_with_the_coupling_eV": 1.1, "valence_top_at": "Γ", "conduction_bottom_at": "Γ", "valence_spin_splitting_meV": 0, "valence_spin_splitting_coefficient_α_eV_Å": 0, "conduction_spin_splitting_meV": 0, "conduction_spin_splitting_coefficient_α_eV_Å": 0}, "ground_state": {"method": "r²SCAN", "program": "dft", "energy_above_hull_meV_per_atom": 93, "magnetic_order": "none"}, "notes_on_the_results": {"notes": ["Without the coupling, neither edge is a threefold level that lies clear of the other bands, so no split-off energy is given."]}, "run_times": {"this_property": ["r²SCAN+SOC single point with band energies (18 atoms, 3×3×3 k-mesh, with a search for the band edges over many further k-points): 15 s on 16 vCPUs (Intel Xeon)."]}}